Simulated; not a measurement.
{"material": "β-Al₀.₂₅Ga₁.₇₅O₃/β-Al₁.₂₅In₀.₅Ga₀.₂₅O₃ on β-Al₀.₂₅Ga₁.₇₅O₃(−201)", "family": "junctions of β-Ga₂O₃'s alloys", "design": {"substrate": "beta-Al0.25Ga1.75O3", "face": "-201", "first": "beta-Al0.25Ga1.75O3", "second": "beta-Al1.25In0.5Ga0.25O3"}, "junction": "β-Al₀.₂₅Ga₁.₇₅O₃/β-Al₁.₂₅In₀.₅Ga₀.₂₅O₃ on β-Al₀.₂₅Ga₁.₇₅O₃(−201)", "structure": "β-gallia", "substrate": "β-Al₀.₂₅Ga₁.₇₅O₃", "face": "(−201)", "method": {"program": "dft", "version": "0.2.0 for most permittivities and relaxations of superlattices", "settings": "PAW at 520 eV. Each layer is relaxed in r²SCAN as a strained bulk crystal. Its band edges are those of a dielectric-dependent hybrid, which is PBE0 with its share of exact exchange set once to the inverse of the layer's electronic permittivity in r²SCAN. r²SCAN adds the shifts from a finer k-mesh and from spin–orbit coupling. The potentials at the atoms of an r²SCAN superlattice line up the two layers, whose middles are held while the interfaces relax, and the barriers are the mean of its two interfaces'."}, "check_against_measurements": {"summary": "The barrier for electrons was compared with 10 measured junctions of β-(Al,Ga)₂O₃ on β-Ga₂O₃ (Bhuiyan et al., 2020, 2021 and 2023; Wakabayashi et al., 2018), each a valence offset from photoemission plus measured gaps, with up to 52% Al, which was rounded to eighths. Its mean error was 0.07 eV in a value and 0.12 eV in a change between two junctions, but nine of the ten come from one laboratory and are uncertain by 0.15 to 0.2 eV, and four are on (100), which isn't offered here since its calculated value depends by up to 0.2 eV on where the alloy's cell is cut. The barrier for holes, on which the type of alignment rests, failed its check, and the face's effect, alloys with In or more Al, other substrates and the gaps are unchecked.", "properties": {"barrier for electrons": {"bar": "met", "least_change_taken_as_resolved": "0.2 eV"}}, "failed": {"barrier for holes": "an error in a change of 0.133 eV, against a bar of 0.06 and 0.125 for predicting no change"}}, "warnings": "An alloy is one small ordered cell, the interfaces are undoped, and the atoms don't vibrate. Whether a layer could be grown, or would relax its strain, separate or take another structure, is untested.", "definitions": "The barrier for electrons is the second layer's conduction edge less the first's, and that for holes is the first's valence edge less the second's. Of the four methods, the last is the result, and the only one that the check against measurements speaks of. The substrate only sets the lattice in the plane. Strain is positive under tension, against a lattice that in an alloy is interpolated linearly between calculated ones.", "barriers_from_the_first_layer_into_the_second_eV": {"r²SCAN": {"electrons": 0.418, "holes": -0.361}, "HSE06": {"electrons": 0.327, "holes": -0.339}, "dielectric-dependent hybrid": {"electrons": 0.417, "holes": -0.145}, "that hybrid with spin–orbit coupling": {"electrons": 0.417, "holes": -0.144}}, "calculated_alignment": "staggered (type II)", "layers": [{"material": "β-Al₀.₂₅Ga₁.₇₅O₃", "is_an_ordered_model_of_an_alloy": true, "strains_along_the_cell_vectors_in_the_plane_percent": [0.0, 0.0], "principal_strains_in_the_plane_percent": [0.0, 0.0], "strain_along_the_growth_percent": -0.02, "mean_bonds_A": {"Al–O": 1.944, "Ga–O": 1.994, "Ga–O in tetrahedra": 1.844}, "electronic_permittivity_r2scan": 3.66, "share_of_exact_exchange": 0.273, "orbitals_of_the_edges_r2scan": {"valence": {"O 2p": 0.985, "Ga 4p": 0.006, "Ga 3d": 0.006}, "conduction": {"O 2s": 0.314, "O 2p": 0.026, "Al 3s": 0.04, "Ga 4s": 0.607, "Ga 4p": 0.013}}, "gap_eV": {"r²SCAN": 3.2, "HSE06": 4.341, "dielectric-dependent hybrid": 5.305, "that hybrid with spin–orbit coupling": 5.306}, "structure_before_relaxing_A": {"symbols": ["O", "O", "O", "O", "O", "O", "O", "O", "O", "O", "O", "O", "Al", "Ga", "Ga", "Ga", "Ga", "Ga", "Ga", "Ga"], "cell": [[14.667511, 0.0, 0.0], [0.0, 3.023, 0.0], [3.412467, 0.0, 4.671327]], "positions": [[3.277985, 0.0, 1.013678], [10.61174, 1.5115, 1.013678], [12.998115, 0.0, 1.027692], [5.664359, 1.5115, 1.027692], [8.179389, 0.0, 1.237902], [15.513145, 1.5115, 1.237902], [9.900589, 0.0, 3.433425], [2.566833, 1.5115, 3.433425], [5.081864, 0.0, 3.643635], [12.415619, 1.5115, 3.643635], [14.801993, 0.0, 3.657649], [7.468238, 1.5115, 3.657649], [5.007429, 0.0, 0.028028], [12.341184, 1.5115, 0.028028], [13.07255, 0.0, 4.643299], [5.738794, 1.5115, 4.643299], [14.661235, 0.0, 1.798461], [7.327479, 1.5115, 1.798461], [3.418743, 0.0, 2.872866], [10.752499, 1.5115, 2.872866]]}, "structure_after_relaxing_A": {"symbols": ["O", "O", "O", "O", "O", "O", "O", "O", "O", "O", "O", "O", "Al", "Ga", "Ga", "Ga", "Ga", "Ga", "Ga", "Ga"], "cell": [[14.667511, 0.0, 0.0], [0.0, 3.023, 0.0], [3.418365, 0.0, 4.670332]], "positions": [[3.348426, 0.0, 0.992614], [10.602073, 1.5115, 1.027142], [13.016081, 0.0, 1.026206], [5.652694, 1.5115, 0.965812], [8.155614, -0.0, 1.240711], [15.542007, 1.5115, 1.22541], [9.848646, -0.0, 3.478778], [2.58586, 1.5115, 3.43336], [5.116913, 0.0, 3.625175], [12.385878, 1.5115, 3.645268], [14.798627, 0.0, 3.661733], [7.510431, 1.5115, 3.672366], [5.010356, -0.0, 0.008411], [12.346613, 1.5115, 0.019455], [13.047528, -0.0, 4.664963], [5.772477, 1.5115, 4.653606], [14.671639, 0.0, 1.803417], [7.281745, 1.5115, 1.811604], [3.452459, 0.0, 2.855527], [10.712692, 1.5115, 2.891764]]}}, {"material": "β-Al₁.₂₅In₀.₅Ga₀.₂₅O₃", "is_an_ordered_model_of_an_alloy": true, "strains_along_the_cell_vectors_in_the_plane_percent": [-1.63, -0.95], "principal_strains_in_the_plane_percent": [-1.63, -0.95], "strain_along_the_growth_percent": 1.48, "mean_bonds_A": {"In–O": 2.128, "Al–O": 1.963, "Al–O in tetrahedra": 1.779, "Ga–O in tetrahedra": 1.819}, "electronic_permittivity_r2scan": 3.33, "share_of_exact_exchange": 0.301, "orbitals_of_the_edges_r2scan": {"valence": {"O 2s": 0.005, "O 2p": 0.97, "Al 3p": 0.018}, "conduction": {"O 2s": 0.271, "O 2p": 0.123, "In 5s": 0.264, "In 5p": 0.025, "Al 3s": 0.168, "Al 3p": 0.009, "Ga 4s": 0.14}}, "gap_eV": {"r²SCAN": 3.257, "HSE06": 4.33, "dielectric-dependent hybrid": 5.577, "that hybrid with spin–orbit coupling": 5.579}, "structure_before_relaxing_A": {"symbols": ["O", "O", "O", "O", "O", "O", "O", "O", "O", "O", "O", "O", "In", "Al", "In", "Al", "Al", "Al", "Al", "Ga"], "cell": [[14.667511, 0.0, 0.0], [0.0, 3.023, 0.0], [3.454881, 0.0, 4.710181]], "positions": [[3.287189, 0.0, 1.022109], [10.620944, 1.5115, 1.022109], [13.007446, 0.0, 1.03624], [5.67369, 1.5115, 1.03624], [8.190629, 0.0, 1.248198], [15.524385, 1.5115, 1.248198], [9.931763, 0.0, 3.461983], [2.598007, 1.5115, 3.461983], [5.114946, 0.0, 3.673941], [12.448702, 1.5115, 3.673941], [14.835204, 0.0, 3.688071], [7.501448, 1.5115, 3.688071], [5.007683, 0.0, 0.028261], [12.341439, 1.5115, 0.028261], [13.114709, 0.0, 4.68192], [5.780953, 1.5115, 4.68192], [14.677564, 0.0, 1.81342], [7.343809, 1.5115, 1.81342], [3.444828, 0.0, 2.896761], [10.778583, 1.5115, 2.896761]]}, "structure_after_relaxing_A": {"symbols": ["O", "O", "O", "O", "O", "O", "O", "O", "O", "O", "O", "O", "In", "Al", "In", "Al", "Al", "Al", "Al", "Ga"], "cell": [[14.667511, 0.0, 0.0], [0.0, 3.023, 0.0], [3.41554, 0.0, 4.742769]], "positions": [[3.083499, 0.0, 1.130382], [10.854387, 1.5115, 0.989164], [13.1585, -0.0, 0.895301], [5.687819, 1.5115, 1.238039], [8.05135, 0.0, 1.408027], [15.444844, 1.5115, 1.282461], [9.980664, -0.0, 3.40047], [2.635455, 1.5115, 3.447771], [4.915991, 0.0, 3.835515], [12.488917, 1.5115, 3.490256], [14.999311, -0.0, 3.607881], [7.225501, 1.5115, 3.708784], [4.939648, -0.0, 0.037619], [12.516981, 1.5115, -0.072819], [13.122091, 0.0, 4.742459], [5.558344, 1.5115, 4.788936], [14.694089, -0.0, 1.809799], [7.263191, 1.5115, 1.936631], [3.377531, -0.0, 2.931162], [10.832402, 1.5115, 2.81985]]}}], "superlattice": {"thicknesses_A": {"β-Al₀.₂₅Ga₁.₇₅O₃": 14.0, "β-Al₁.₂₅In₀.₅Ga₀.₂₅O₃": 14.2}, "atoms_held": [1, 4, 7, 10, 13, 16, 19, 22, 25, 28, 31, 34, 37, 40, 43, 46, 49, 52, 55, 58, 61, 64, 67, 70, 73, 76, 79, 82, 85, 88, 91, 94, 97, 100, 103, 106, 109, 112, 115, 118], "structure_before_relaxing_A": {"symbols": ["O", "O", "O", "O", "O", "O", "O", "O", "O", "O", "O", "O", "O", "O", "O", "O", "O", "O", "O", "O", "O", "O", "O", "O", "O", "O", "O", "O", "O", "O", "O", "O", "O", "O", "O", "O", "Al", "Al", "Al", "Ga", "Ga", "Ga", "Ga", "Ga", "Ga", "Ga", "Ga", "Ga", "Ga", "Ga", "Ga", "Ga", "Ga", "Ga", "Ga", "Ga", "Ga", "Ga", "Ga", "Ga", "O", "O", "O", "O", "O", "O", "O", "O", "O", "O", "O", "O", "O", "O", "O", "O", "O", "O", "O", "O", "O", "O", "O", "O", "O", "O", "O", "O", "O", "O", "O", "O", "O", "O", "O", "O", "In", "In", "In", "Al", "Al", "Al", "In", "In", "In", "Al", "Al", "Al", "Al", "Al", "Al", "Al", "Al", "Al", "Al", "Al", "Al", "Ga", "Ga", "Ga"], "cell": [[14.667511, 0.0, 0.0], [0.0, 3.023, 0.0], [5.834204, 0.0, 28.239303]], "positions": [[3.348426, 0.0, 0.992614], [6.766791, 0.0, 5.662946], [10.185156, 0.0, 10.333278], [10.602073, 1.5115, 1.027142], [14.020438, 1.5115, 5.697474], [2.771292, 1.5115, 10.367806], [13.016081, 0.0, 1.026206], [1.766935, 0.0, 5.696538], [5.1853, 0.0, 10.36687], [5.652694, 1.5115, 0.965812], [9.071059, 1.5115, 5.636144], [12.489424, 1.5115, 10.306476], [8.155614, 0.0, 1.240711], [11.573979, 0.0, 5.911043], [14.992344, 0.0, 10.581375], [0.874496, 1.5115, 1.22541], [4.292861, 1.5115, 5.895742], [7.711226, 1.5115, 10.566074], [9.848646, 0.0, 3.478778], [13.267011, 0.0, 8.14911], [16.685376, 0.0, 12.819442], [2.58586, 1.5115, 3.43336], [6.004225, 1.5115, 8.103692], [9.42259, 1.5115, 12.774024], [5.116913, 0.0, 3.625175], [8.535278, 0.0, 8.295507], [11.953643, 0.0, 12.965839], [12.385878, 1.5115, 3.645268], [15.804243, 1.5115, 8.3156], [4.555097, 1.5115, 12.985932], [14.798627, 0.0, 3.661733], [3.549481, 0.0, 8.332065], [6.967846, 0.0, 13.002397], [7.510431, 1.5115, 3.672366], [10.928796, 1.5115, 8.342698], [14.347161, 1.5115, 13.01303], [5.010356, 0.0, 0.008411], [8.428721, 0.0, 4.678743], [11.847086, 0.0, 9.349075], [12.346613, 1.5115, 0.019455], [1.097467, 1.5115, 4.689787], [4.515832, 1.5115, 9.360119], [13.047528, 0.0, 4.664963], [16.465893, 0.0, 9.335295], [5.216747, 0.0, 14.005627], [5.772477, 1.5115, 4.653606], [9.190842, 1.5115, 9.323938], [12.609207, 1.5115, 13.99427], [14.671639, 0.0, 1.803417], [3.422493, 0.0, 6.473749], [6.840858, 0.0, 11.144081], [7.281745, 1.5115, 1.811604], [10.70011, 1.5115, 6.481936], [14.118475, 1.5115, 11.152268], [3.452459, 0.0, 2.855527], [6.870824, 0.0, 7.525859], [10.289189, 0.0, 12.196191], [10.712692, 1.5115, 2.891764], [14.131057, 1.5115, 7.562096], [2.881911, 1.5115, 12.232428], [13.338594, 0.0, 15.141378], [16.754134, 0.0, 19.884147], [5.502163, 0.0, 24.626916], [6.441971, 1.5115, 15.00016], [9.857511, 1.5115, 19.742929], [13.273051, 1.5115, 24.485698], [8.746084, 0.0, 14.906297], [12.161624, 0.0, 19.649066], [15.577164, 0.0, 24.391835], [15.942914, 1.5115, 15.249035], [4.690943, 1.5115, 19.991804], [8.106483, 1.5115, 24.734573], [3.638934, 0.0, 15.419023], [7.054474, 0.0, 20.161792], [10.470014, 0.0, 24.904561], [11.032428, 1.5115, 15.293457], [14.447968, 1.5115, 20.036226], [17.863508, 1.5115, 24.778995], [5.568248, 0.0, 17.411466], [8.983788, 0.0, 22.154235], [12.399328, 0.0, 26.897004], [12.89055, 1.5115, 17.458767], [16.30609, 1.5115, 22.201536], [19.72163, 1.5115, 26.944305], [15.171086, 0.0, 17.846511], [18.586626, 0.0, 22.58928], [7.334655, 0.0, 27.332049], [8.076501, 1.5115, 17.501252], [11.492041, 1.5115, 22.244021], [14.907581, 1.5115, 26.98679], [10.586895, 0.0, 17.618877], [14.002435, 0.0, 22.361646], [17.417975, 0.0, 27.104415], [17.480596, 1.5115, 17.71978], [6.228625, 1.5115, 22.462549], [9.644165, 1.5115, 27.205318], [15.194743, 0.0, 14.048615], [3.942772, 0.0, 18.791384], [7.358312, 0.0, 23.534153], [8.104565, 1.5115, 13.938177], [11.520105, 1.5115, 18.680946], [14.935645, 1.5115, 23.423715], [8.709675, 0.0, 18.753455], [12.125215, 0.0, 23.496224], [15.540755, 0.0, 28.238993], [15.813439, 1.5115, 18.799932], [19.228979, 1.5115, 23.542701], [2.142804, 1.5115, 0.046167], [10.281673, 0.0, 15.820795], [13.697213, 0.0, 20.563564], [17.112753, 0.0, 25.306333], [17.518286, 1.5115, 15.947627], [6.266315, 1.5115, 20.690396], [9.681855, 1.5115, 25.433165], [13.632626, 0.0, 16.942158], [17.048166, 0.0, 21.684927], [5.796195, 0.0, 26.427696], [6.419986, 1.5115, 16.830846], [9.835526, 1.5115, 21.573615], [13.251066, 1.5115, 26.316384]]}, "structure_after_relaxing_A": {"symbols": ["O", "O", "O", "O", "O", "O", "O", "O", "O", "O", "O", "O", "O", "O", "O", "O", "O", "O", "O", "O", "O", "O", "O", "O", "O", "O", "O", "O", "O", "O", "O", "O", "O", "O", "O", "O", "Al", "Al", "Al", "Ga", "Ga", "Ga", "Ga", "Ga", "Ga", "Ga", "Ga", "Ga", "Ga", "Ga", "Ga", "Ga", "Ga", "Ga", "Ga", "Ga", "Ga", "Ga", "Ga", "Ga", "O", "O", "O", "O", "O", "O", "O", "O", "O", "O", "O", "O", "O", "O", "O", "O", "O", "O", "O", "O", "O", "O", "O", "O", "O", "O", "O", "O", "O", "O", "O", "O", "O", "O", "O", "O", "In", "In", "In", "Al", "Al", "Al", "In", "In", "In", "Al", "Al", "Al", "Al", "Al", "Al", "Al", "Al", "Al", "Al", "Al", "Al", "Ga", "Ga", "Ga"], "cell": [[14.667511, 0.0, 0.0], [0.0, 3.023, 0.0], [5.834204, 0.0, 28.239303]], "positions": [[3.247744, -0.0, 0.931379], [6.766791, 0.0, 5.662946], [10.176735, -0.0, 10.343826], [10.747274, 1.5115, 1.063043], [14.020438, 1.5115, 5.697474], [2.791781, 1.5115, 10.318139], [13.099593, 0.0, 0.934472], [1.766935, 0.0, 5.696538], [5.177907, -0.0, 10.397642], [5.536089, 1.5115, 0.931106], [9.071059, 1.5115, 5.636144], [12.473955, 1.5115, 10.294615], [7.972993, -0.0, 1.283469], [11.573979, 0.0, 5.911043], [15.001458, -0.0, 10.608313], [0.935711, 1.5115, 1.214156], [4.292861, 1.5115, 5.895742], [7.691655, 1.5115, 10.546145], [9.839541, 0.0, 3.45668], [13.267011, 0.0, 8.14911], [16.893355, 0.0, 12.724924], [2.602235, 1.5115, 3.436095], [6.004225, 1.5115, 8.103692], [9.350379, 1.5115, 12.769124], [5.115609, 0.0, 3.585737], [8.535278, 0.0, 8.295507], [11.842528, -0.0, 13.07456], [12.403373, 1.5115, 3.660227], [15.804243, 1.5115, 8.3156], [4.658711, 1.5115, 13.020499], [14.807314, 0.0, 3.64774], [3.549481, 0.0, 8.332065], [7.051844, 0.0, 13.028938], [7.492833, 1.5115, 3.694755], [10.928796, 1.5115, 8.342698], [14.159887, 1.5115, 12.991088], [4.900053, -0.0, -0.021914], [8.428721, 0.0, 4.678743], [11.833063, -0.0, 9.346394], [12.454121, 1.5115, -0.091749], [1.097467, 1.5115, 4.689787], [4.529287, 1.5115, 9.345179], [13.064929, 0.0, 4.668361], [16.465893, 0.0, 9.335295], [5.295824, 0.0, 14.029531], [5.758649, 1.5115, 4.654707], [9.190842, 1.5115, 9.323938], [12.464795, 1.5115, 14.12149], [14.723248, 0.0, 1.772232], [3.422493, 0.0, 6.473749], [6.852605, -0.0, 11.178128], [7.118429, 1.5115, 1.861781], [10.70011, 1.5115, 6.481936], [14.091647, 1.5115, 11.135243], [3.433848, 0.0, 2.797792], [6.870824, 0.0, 7.525859], [10.231354, -0.0, 12.219849], [10.739894, 1.5115, 2.918659], [14.131057, 1.5115, 7.562096], [3.055968, 1.5115, 12.147848], [13.41734, 0.0, 15.197753], [16.754134, 0.0, 19.884147], [5.50271, 0.0, 24.613062], [6.298075, 1.5115, 14.988457], [9.857511, 1.5115, 19.742929], [13.22649, 1.5115, 24.551761], [8.661552, -0.0, 14.982489], [12.161624, 0.0, 19.649066], [15.566778, -0.0, 24.376318], [16.058172, 1.5115, 15.248621], [4.690943, 1.5115, 19.991804], [8.10516, 1.5115, 24.754057], [3.805984, 0.0, 15.377588], [7.054474, 0.0, 20.161792], [10.448673, 0.0, 24.856628], [10.964147, 1.5115, 15.320182], [14.447968, 1.5115, 20.036226], [17.863302, 1.5115, 24.781906], [5.606966, 0.0, 17.470271], [8.983788, 0.0, 22.154235], [12.171698, -0.0, 26.98493], [12.893379, 1.5115, 17.469411], [16.30609, 1.5115, 22.201536], [19.779284, 1.5115, 26.930221], [15.18866, 0.0, 17.866751], [18.586626, 0.0, 22.58928], [7.422037, 0.0, 27.24314], [8.080846, 1.5115, 17.478222], [11.492041, 1.5115, 22.244021], [14.763839, 1.5115, 27.006936], [10.585672, -0.0, 17.636985], [14.002435, 0.0, 22.361646], [17.334283, -0.0, 27.07561], [17.519509, 1.5115, 17.685133], [6.228625, 1.5115, 22.462549], [9.801531, 1.5115, 27.209023], [15.277293, 0.0, 14.065517], [3.942772, 0.0, 18.791384], [7.37149, 0.0, 23.533665], [7.997986, 1.5115, 14.037593], [11.520105, 1.5115, 18.680946], [14.919697, 1.5115, 23.432456], [8.693105, -0.0, 18.754135], [12.125215, 0.0, 23.496224], [15.473745, -0.0, 28.236459], [15.832237, 1.5115, 18.803405], [19.228979, 1.5115, 23.542701], [2.273957, 1.5115, -0.073458], [10.220269, -0.0, 15.86355], [13.697213, 0.0, 20.563564], [17.094151, 0.0, 25.272002], [17.657594, 1.5115, 15.898624], [6.266315, 1.5115, 20.690396], [9.70405, 1.5115, 25.428475], [13.653212, -0.0, 16.991907], [17.048166, 0.0, 21.684927], [5.84806, 0.0, 26.394425], [6.401905, 1.5115, 16.821752], [9.835526, 1.5115, 21.573615], [13.069179, 1.5115, 26.411176]]}}, "run_times": ["r²SCAN relaxation of a strained layer in the DFT code (20 atoms): 23 s on 16 vCPUs (AMD EPYC).", "r²SCAN bands and permittivity of a strained layer in the DFT code (20 atoms): 170 s on 16 vCPUs (AMD EPYC).", "r²SCAN, HSE06, dielectric-dependent hybrid and spin–orbit levels of a strained layer in the DFT code (20 atoms): 83 s on 16 vCPUs (AMD EPYC).", "r²SCAN relaxation of a strained layer in the DFT code (20 atoms): 63 s on 16 vCPUs (AMD EPYC).", "r²SCAN bands and permittivity of a strained layer in the DFT code (20 atoms): 46 s on 16 vCPUs (AMD EPYC).", "r²SCAN, HSE06, dielectric-dependent hybrid and spin–orbit levels of a strained layer in the DFT code (20 atoms): 35 s on 16 vCPUs (AMD EPYC).", "r²SCAN relaxation of the superlattice (120 atoms): 54 s on 16 vCPUs (AMD EPYC)."]}